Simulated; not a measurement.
{"title": "Co-reactant's ligand exchange, on α-cristobalite SiO₂(101) with 4.9 single silanols per nm²: first GeCl₄ binds at O–H and loses Cl as HCl; and in this step H₂O replaces the grafted group's Cl with OH, releasing HCl", "sort": "co-reactant's ligand exchange", "process": "Steps of this sort occur in a co-reactant's half-cycle of atomic layer deposition. These molecules and this surface are one of many combinations that were calculated for comparison, and need not be a working process.", "equation": "O–GeCl₃* + H₂O → O–GeCl₂(OH)* + HCl", "notation": "A star marks what is bound to the surface. The atoms before a grafted atom count the surface's hydrogens that its ligands have taken, and it may be bonded to more.", "surface": "α-cristobalite SiO₂(101) with 4.9 single silanols per nm², carrying the product of O–H* + GeCl₄ → O–GeCl₃* + HCl. Its Ge atom is bonded to one O of the face's own", "molecules": ["GeCl₄, germanium tetrachloride", "H₂O, water", "HCl, hydrogen chloride"], "series": [{"series": "on α-cristobalite SiO₂(101) with 4.9 single silanols per nm²: first MCl₄ binds at O–H and loses Cl as HCl; and in this step H₂O replaces the grafted group's Cl with OH, releasing HCl", "what_changes": "the central atom M", "here": "Ge"}, {"series": "on α-cristobalite SiO₂(101) with 4.9 single silanols per nm²: first GeL₄ binds at O–H and loses L as HL; and in this step H₂O replaces the grafted group's L with OH, releasing HL", "what_changes": "the ligand L", "here": "Cl"}, {"series": "on α-cristobalite SiO₂(101) with 4.9 single silanols per nm²: first GeCl₄ binds at O–H and loses Cl as HCl; and in this step HY replaces the grafted group's Cl with Y, releasing HCl", "what_changes": "the molecule HY", "here": "H₂O"}, {"series": "on α-cristobalite SiO₂(101) with 4.9 single silanols per nm²: first GeCl₄ binds at O–H and loses Cl as HCl; and in this step H₂O replaces the grafted group's Cl with OH, releasing HCl, with or without a helper, whose own adsorption counts in energies from the gas", "what_changes": "the helping molecule", "here": "none"}], "method": {"slab": "The slab was cut from the bulk crystal, with two sheets of tetrahedra. Its lowest layers are held at the bulk's places, and their cut bonds are capped with H. Its top was annealed with the learned potential PET-MAD-S 1.6, and r²SCAN+rVV10 then chose among several forms. The cell has r²SCAN+rVV10's own lattice constants. For this record DFT relaxed all but the 40 held atoms of the slab's 115 (GeSi₃₂H₁₅O₆₄Cl₃), in a periodic cell of 12.86 by 12.86 Å at 99° (1.63 nm²) that is 25 Å high. Any DFT that went into making the slab beforehand, as for its lattice constants, was done in our DFT code, another plane-wave PAW code.", "dft": "Plane-wave PAW DFT in VASP 6.6.1, with a cutoff of 500 eV, the Γ point alone, Gaussian smearing of 0.01 eV and a dipole correction. Each gas is one molecule in a box, at the same cutoff. The PAW datasets are VASP's Cl_h, Ge_d, H_GW, O_GW_new and Si, whose projectors are applied in real space on slabs. Structures were converged on r²SCAN+rVV10's own forces, to 0.03 eV/Å unless a doubt says otherwise, by our optimiser, in which a learned potential only chooses the next point. Each energy is then a single point from a fresh start, with its total moment held at a whole number. Where a closed shell on a slab had orbitals that polarise easily, or a narrow gap, a start with opposed moments was tried too, and a triplet if that won, if the gap was narrow or, in r²SCAN+rVV10, if one atom had filled and empty levels close together. A molecule with a small gap was tried at other total moments. Other methods began from r²SCAN+rVV10's moments, and on a slab kept an open shell's total. The lowest state is given, and that search can miss a lower one. The values in HSE06-D3(BJ), rev-vdW-DF2 and RPBE are such single points on r²SCAN+rVV10's structures, and not those methods' own minima or saddles. RPBE has no dispersion term, so can put a state that dispersion binds, as it does a large adsorbed molecule, far too high. Short launches in RPBE start each run, seed its spins, and print the charges of r²SCAN+rVV10's orbitals, which they then hold still. Their energies and forces, of which VASP can warn, aren't used.", "search": "Paths were searched with the potential PET-MAD (PET-MAD-S 1.6, learned from r²SCAN without spin), with D3(BJ) added. From 8 choices of reacting atoms it relaxed 201 poses with the bonds half made, tried to climb from 32 of them to saddles, and drove the bonds from 20 other starts, and found 45 paths, repeats included. The choices were of these sorts: at the grafted Ge, with the molecule's hydrogen going straight to the Cl; at the grafted Ge, with the molecule's proton passed on by an OH bonded to one Si. A second learned potential made 178 further searches for saddles and relaxed 200 poses of the adsorbed gas. 4 of the lowest paths were then tried in DFT. The record gives one that runs downhill from the gas if there is one, and otherwise the lowest, preferring those without side reactions. Each saddle has a negative curvature in DFT, and was followed down on both sides. A lower path, or another reaction altogether, may exist. Any barrier between the gas and the path's start wasn't searched for in DFT.", "clusters": "A value “on a cluster” is the slab's in HSE06-D3(BJ), plus the named method's less HSE06-D3(BJ)'s on H7Cl3GeO3Si, which is cut from each structure around the reacting atoms, with H on its 4 cut bonds. A gas is its own cluster. Those runs are PySCF's, all-electron and scalar-relativistic (X2C), with density fitting and no counterpoise correction. The functionals are in x2c-TZVPPall with added diffuse functions, and the VV10 and rVV10 terms are evaluated on densities that were converged without them. CCSD(T) is on restricted Hartree–Fock orbitals in x2c-TZVPPall, with a frozen core, and without the empty natural orbitals that MP2 and HSE06 hardly fill. MP2 adds those orbitals and the step to x2c-QZVPPall with diffuse functions, without extrapolating. Whatever the cluster leaves out, such as most of a molecule's binding by dispersion, stays the hybrid's. As a test of the cut, the change from r²SCAN+rVV10 to HSE06-D3(BJ) in the barrier differs by 0.00 eV between cluster and slab, or 0% of that value. In six other cases, ωB97M-V's values on a cluster lay a mean 0.07 eV (6%) from its values on the whole slab in our DFT code, mostly binding more, and 0.19 eV (25%) for one adsorption.", "zero_point_terms": "They are harmonic, from the vibrations of 11 atoms at and around the reacting bonds, with all the others held. Each is for r²SCAN+rVV10's own states, and needn't suit a method whose value is between others. DFT's are from central differences of 0.03 Å, which soften the turning of an X–H, so that a free H₂'s or HF's reads up to about 200i cm⁻¹. "}, "known_errors": ["This sort of step missed our check against measurements. Against 4 measured apparent activation energies, of silanes with silica's OH and of water with Al–CH₃, with zero-point terms added, r²SCAN+rVV10 was off by 0.27 eV on average (31% of their mean size), and too low in 2. On the same structures the error was 0.26 eV (30%) in HSE06-D3(BJ), 0.28 eV (33%) in rev-vdW-DF2, 0.48 eV (56%) in RPBE. Of 5 differences over 0.3 eV between those cases, r²SCAN+rVV10 had the right sign in 3, and was off by 0.45 eV (55%) on average. One reference was measured in supercritical CO₂, and one is our slope through two measured rates. No barrier of a metal precursor, or on a nitride, was checked. As a rough test of energies, one molecule's ligand exchanges in r²SCAN+rVV10 released this share of a whole cycle's measured heat, which includes the film's condensation: 72% for Al₂O₃. These checks, and any counts of repeated searches, are from calculations in our DFT code, another code. On our DFT code's structures for 81 cases, VASP's barriers and energies differed from that code's by a mean 0.016 eV in r²SCAN+rVV10 (1.4% of their mean size), by 0.009 eV or less in HSE06-D3(BJ) and RPBE (under 1%), and by 0.031 eV in rev-vdW-DF2 (3%). In the 38 quickest of 64 cases that were repeated whole, r²SCAN+rVV10's values differed by a median 0.013 eV (1%). But three of those searches ended with another path or site, and had values up to fourfold, or 1.5 eV, apart.", "In 97 random steps of this kind, searched with one potential, a second search with twice the tries found a path more than 0.1 eV lower, or one with no barrier, in 16, where barriers averaged 0.9 eV. Three slower ones hadn't ended, and neither search can find a mechanism that wasn't among its routes.", "In our DFT code, a finer k-mesh moved barriers and reaction energies by under 0.01 eV on average (under 1%), and by 0.17 eV at most.", "Energies are electronic ones, extrapolated to no smearing, with no zero-point, thermal or entropy terms and no spin–orbit coupling. They hold for this slab and coverage, and the slab's size wasn't varied for this case."], "reacting_bonds": {"site_and_mechanism": "at the grafted Ge, with the molecule's proton passed on by an OH bonded to one Si", "bonds_to_form": ["Ge112–O116", "H117–O105", "H102–Cl114"], "bonds_to_break": ["O116–H117", "O105–H102", "Ge112–Cl114"]}, "outcome": "One saddle was found on the path.", "values": [{"quantity": "barrier", "definition": "The energy of the saddle less that of the adsorbed complex. The path itself starts 0.22 eV above the latter, and no barrier between those two was calculated.", "eV": {"r²SCAN+rVV10": 0.76, "CCSD(T) on a cluster": 1.12, "HSE06-D3(BJ)": 0.92, "rev-vdW-DF2": 0.8, "RPBE": 1.17, "ωB97M-V on a cluster": 1.01}, "agreement": "The slab's 3 methods with dispersion span 0.16 eV, or 21% of r²SCAN+rVV10's value.", "zero_point_term_to_add_eV": {"r²SCAN+rVV10": -0.09}}, {"quantity": "saddle's energy from the gas", "definition": "The energy of the saddle less that of the reactants apart. It's negative where the saddle lies below the gas's level.", "eV": {"r²SCAN+rVV10": 0.02, "CCSD(T) on a cluster": 0.39, "HSE06-D3(BJ)": 0.19, "rev-vdW-DF2": 0.12, "RPBE": 0.78, "ωB97M-V on a cluster": 0.28}, "agreement": "The slab's 3 methods with dispersion agree on the sign, and span 0.17 eV.", "zero_point_term_to_add_eV": {"r²SCAN+rVV10": 0.01}}, {"quantity": "reverse barrier", "definition": "The energy of the saddle less that of the path's end.", "eV": {"r²SCAN+rVV10": 0.46, "CCSD(T) on a cluster": 0.77, "HSE06-D3(BJ)": 0.56, "rev-vdW-DF2": 0.49, "RPBE": 0.77, "ωB97M-V on a cluster": 0.63}, "agreement": "The slab's 3 methods with dispersion span 0.10 eV, or 22% of r²SCAN+rVV10's value.", "zero_point_term_to_add_eV": {"r²SCAN+rVV10": -0.02}}, {"quantity": "adsorption energy", "definition": "The energy of the adsorbed complex less that of the reactants apart. It's negative where the gas binds, before it reacts. Only places near the reacting sites were searched.", "eV": {"r²SCAN+rVV10": -0.74, "CCSD(T) on a cluster": -0.73, "HSE06-D3(BJ)": -0.73, "rev-vdW-DF2": -0.69, "RPBE": -0.39, "ωB97M-V on a cluster": -0.73}, "agreement": "The slab's 3 methods with dispersion agree on the sign, and span 0.05 eV, or 7% of r²SCAN+rVV10's value. RPBE, without dispersion, has the same sign as r²SCAN+rVV10.", "zero_point_term_to_add_eV": {"r²SCAN+rVV10": 0.11}}, {"quantity": "reaction energy", "definition": "The energy of the products apart less that of the reactants apart. It's negative where the step releases energy. The surface after was relaxed from this path's end, and may not be in its lowest form.", "eV": {"r²SCAN+rVV10": 0.04, "CCSD(T) on a cluster": 0.03, "HSE06-D3(BJ)": 0.11, "rev-vdW-DF2": 0.08, "RPBE": 0.11, "ωB97M-V on a cluster": 0.07}, "agreement": "The slab's 3 methods with dispersion agree on the sign, and span 0.07 eV. RPBE, without dispersion, has the same sign as r²SCAN+rVV10.", "zero_point_term_to_add_eV": {"r²SCAN+rVV10": -0.03}}, {"quantity": "reaction energy before anything leaves", "definition": "The energy of the path's end less that of the reactants apart.", "eV": {"r²SCAN+rVV10": -0.44, "CCSD(T) on a cluster": -0.38, "HSE06-D3(BJ)": -0.37, "rev-vdW-DF2": -0.37, "RPBE": 0.01, "ωB97M-V on a cluster": -0.35}, "agreement": "The slab's 3 methods with dispersion agree on the sign, and span 0.07 eV, or 16% of r²SCAN+rVV10's value.", "zero_point_term_to_add_eV": {"r²SCAN+rVV10": 0.04}}, {"quantity": "desorption energy of what leaves", "definition": "The energy of the products apart less that of the path's end. It includes the surface's relaxation afterwards, and no barrier to it was searched for.", "eV": {"r²SCAN+rVV10": 0.48, "CCSD(T) on a cluster": 0.41, "HSE06-D3(BJ)": 0.48, "rev-vdW-DF2": 0.45, "RPBE": 0.1, "ωB97M-V on a cluster": 0.42}, "agreement": "The slab's 3 methods with dispersion agree on the sign, and span 0.03 eV, or 6% of r²SCAN+rVV10's value. RPBE, without dispersion, has the same sign as r²SCAN+rVV10.", "zero_point_term_to_add_eV": {"r²SCAN+rVV10": -0.06}}], "rate_constants": {"about": "log₁₀ of rates in s⁻¹ over one saddle at one site, by harmonic transition-state theory. Each takes its method's energies, and r²SCAN+rVV10's quantum vibrations of the atoms that the zero-point terms cover, with those under 50 cm⁻¹ raised to that. The spread is that of the methods with dispersion. It isn't the whole error, since tunnelling, other paths, anharmonic motion and the other atoms' entropy are left out. None is given where a barrier is too low for the theory, or from a molecule that the method binds by under 3kT. They haven't been checked against measurements, and aren't rates of growth or etching.", "tables": [{"of": "From the gas over the saddle. It's for a free site and an ideal gas at 1 Torr, and holds while adsorbed molecules mostly desorb again. None is given where they would mostly fill the site.", "rates": [{"celsius": 100, "log10_per_second": {"r²SCAN+rVV10": 0.7, "CCSD(T) on a cluster": -4.2, "HSE06-D3(BJ)": -1.6, "rev-vdW-DF2": -0.6, "RPBE": -9.5, "ωB97M-V on a cluster": -2.8}, "spread_in_decades": 4.9}, {"celsius": 200, "log10_per_second": {"r²SCAN+rVV10": 0.6, "CCSD(T) on a cluster": -3.3, "HSE06-D3(BJ)": -1.2, "rev-vdW-DF2": -0.4, "RPBE": -7.5, "ωB97M-V on a cluster": -2.2}, "spread_in_decades": 3.9}, {"celsius": 300, "log10_per_second": {"r²SCAN+rVV10": 0.5, "CCSD(T) on a cluster": -2.7, "HSE06-D3(BJ)": -1.0, "rev-vdW-DF2": -0.3, "RPBE": -6.2, "ωB97M-V on a cluster": -1.8}, "spread_in_decades": 3.2}, {"celsius": 400, "log10_per_second": {"r²SCAN+rVV10": 0.4, "CCSD(T) on a cluster": -2.3, "HSE06-D3(BJ)": -0.8, "rev-vdW-DF2": -0.3, "RPBE": -5.2, "ωB97M-V on a cluster": -1.5}, "spread_in_decades": 2.7}]}, {"of": "From the adsorbed complex over the saddle. The molecule can desorb instead, so this doesn't rank gases by how readily they react.", "rates": [{"celsius": 100, "log10_per_second": {"r²SCAN+rVV10": 2.4, "CCSD(T) on a cluster": -2.4, "HSE06-D3(BJ)": 0.2, "rev-vdW-DF2": 1.8, "RPBE": -3.1, "ωB97M-V on a cluster": -1.0}, "spread_in_decades": 4.8}, {"celsius": 200, "log10_per_second": {"r²SCAN+rVV10": 4.1, "CCSD(T) on a cluster": 0.4, "HSE06-D3(BJ)": 2.4, "rev-vdW-DF2": 3.7, "RPBE": -0.2, "ωB97M-V on a cluster": 1.5}, "spread_in_decades": 3.7}, {"celsius": 300, "log10_per_second": {"r²SCAN+rVV10": 5.2, "CCSD(T) on a cluster": 2.1, "HSE06-D3(BJ)": 3.8, "rev-vdW-DF2": 4.9, "RPBE": 1.6, "ωB97M-V on a cluster": 3.1}, "spread_in_decades": 3.1}, {"celsius": 400, "log10_per_second": {"r²SCAN+rVV10": 6.0, "CCSD(T) on a cluster": 3.4, "HSE06-D3(BJ)": 4.8, "rev-vdW-DF2": 5.7, "RPBE": 3.0, "ωB97M-V on a cluster": 4.2}, "spread_in_decades": 2.6}]}, {"of": "Backwards from the path's end over the saddle. The molecule can desorb instead, so this doesn't rank gases by how readily they react.", "rates": [{"celsius": 100, "log10_per_second": {"r²SCAN+rVV10": 5.6, "CCSD(T) on a cluster": 1.4, "HSE06-D3(BJ)": 4.2, "rev-vdW-DF2": 5.2, "RPBE": null, "ωB97M-V on a cluster": 3.2}, "spread_in_decades": 4.2}, {"celsius": 200, "log10_per_second": {"r²SCAN+rVV10": 6.8, "CCSD(T) on a cluster": 3.5, "HSE06-D3(BJ)": 5.7, "rev-vdW-DF2": 6.5, "RPBE": null, "ωB97M-V on a cluster": 4.9}, "spread_in_decades": 3.3}, {"celsius": 300, "log10_per_second": {"r²SCAN+rVV10": 7.6, "CCSD(T) on a cluster": 4.8, "HSE06-D3(BJ)": 6.6, "rev-vdW-DF2": 7.3, "RPBE": null, "ωB97M-V on a cluster": 6.0}, "spread_in_decades": 2.8}, {"celsius": 400, "log10_per_second": {"r²SCAN+rVV10": 8.1, "CCSD(T) on a cluster": 5.8, "HSE06-D3(BJ)": 7.3, "rev-vdW-DF2": 7.9, "RPBE": null, "ωB97M-V on a cluster": 6.8}, "spread_in_decades": 2.3}]}]}, "notes": ["A separate search over sites and conformers found no product of this equation alone that lies more than 0.05 eV below this path's.", "HSE06-D3(BJ)'s exact exchange is on VASP's coarser grid (PRECFOCK = Fast). "], "states": {"about": "All of these are r²SCAN+rVV10's, unless a key names another method. An atom's number is its place in the cell, and a bonded neighbour is any atom within about 1.3 times the sum of the covalent radii, which at a saddle can be a mere contact. Energies count from the surface before the step, with any arriving gas far away. An imaginary wavenumber is from DFT's curvature along a direction that the optimiser's model gave, so its size is roughly a lower limit. Stiff vibrations are the harmonic ones above 1300 cm⁻¹, of the atoms around the reacting bonds alone. A slab's gap and edges are those of the whole thin slab at its k-points, surface states and underside included, so they aren't the material's own. Where a molecule has no bound empty level, its LUMO is a state of its box. The dipole is the whole cell's, and is positive where its positive end is on top. Bader's charges are from VASP's smooth valence density, in basins that critic2 found, and in tests lay up to 0.23 e from those of our DFT code (about 6% of Si's, and 10% of H's). ", "in_order": [{"state": "the surface before the step", "is": "a minimum", "lengths_Å": {"H102–Cl114": 4.31, "O105–H102": 0.96, "Ge112–Cl114": 2.12}, "stiff_vibrations_per_cm": [3771], "bonded_neighbours_Å": {"H102": "O105 0.96", "O105": "H102 0.96, Si81 1.62", "Ge112": "O98 1.74, Cl113 2.11, Cl115 2.11, Cl114 2.12", "Cl114": "Ge112 2.12"}, "bader_charges_e": {"H102": 0.69, "O105": -1.49, "Ge112": 2.09, "Cl114": -0.5}, "gap_eV": {"r²SCAN+rVV10": 5.14, "HSE06-D3(BJ)": 6.45}, "band_edges_from_the_vacuum_eV": {"r²SCAN+rVV10": {"highest_filled": -8.19, "lowest_empty": -3.06}, "HSE06-D3(BJ)": {"highest_filled": -9.11, "lowest_empty": -2.66}}, "dipole_e_Å": -0.08}, {"state": "the arriving gas", "is": "a molecule of H₂O", "lengths_Å": {"O116–H117": 0.96}, "stiff_vibrations_per_cm": [1629, 3778, 3882], "bonded_neighbours_Å": {"O116": "H117 0.96, H118 0.96", "H117": "O116 0.96"}, "bader_charges_e": {"O116": -1.25, "H117": 0.62}, "homo_lumo_gap_eV": {"r²SCAN+rVV10": 7.19, "HSE06-D3(BJ)": 7.95}}, {"state": "the adsorbed complex", "is": "a minimum off the path, the lowest that was found with the gas whole, which may lie at another site", "energy_eV": -0.74, "lengths_Å": {"O116–H117": 0.96, "O116–H103": 1.78, "H118–O108": 1.78}, "stiff_vibrations_per_cm": [1650, 3419, 3786, 3830], "bonded_neighbours_Å": {"H103": "O99 0.97", "O108": "H111 0.97, Si84 1.64", "O116": "H117 0.96, H118 0.98", "H117": "O116 0.96", "H118": "O116 0.98"}, "bader_charges_e": {"H103": 0.7, "O108": -1.49, "O116": -1.31, "H117": 0.66, "H118": 0.68, "sum over the atoms from the gas": 0.03}, "gap_eV": {"r²SCAN+rVV10": 4.92, "HSE06-D3(BJ)": 6.24}, "dipole_e_Å": 0.24}, {"state": "the path's start", "is": "a minimum", "energy_eV": -0.52, "lengths_Å": {"Ge112–O116": 2.19, "H117–O105": 1.71, "H102–Cl114": 4.07, "O116–H117": 0.99, "O105–H102": 0.96, "Ge112–Cl114": 2.15}}, {"state": "the saddle", "is": "a saddle", "energy_eV": 0.02, "lengths_Å": {"Ge112–O116": 1.82, "H117–O105": 1.12, "H102–Cl114": 1.74, "O116–H117": 1.3, "O105–H102": 1.07, "Ge112–Cl114": 2.83}, "angles_deg": {"H117–O116–Ge112": 120, "Cl114–Ge112–O116": 79, "O116–H117–O105": 166, "H102–O105–H117": 93, "O105–H102–Cl114": 157, "Ge112–Cl114–H102": 89}, "stiff_vibrations_per_cm": [1400, 1715, 2218, 3495], "bonded_neighbours_Å": {"H102": "O105 1.07", "O105": "H102 1.07, H117 1.12, Si81 1.66", "Ge112": "O98 1.75, O116 1.82, Cl115 2.11, Cl113 2.16", "Cl114": "none", "O116": "H118 0.98, Ge112 1.82", "H117": "O105 1.12"}, "bader_charges_e": {"H102": 0.63, "O105": -1.45, "Ge112": 2.22, "Cl114": -0.66, "O116": -1.29, "H117": 0.69}, "gap_eV": {"r²SCAN+rVV10": 4.49, "HSE06-D3(BJ)": 5.53}, "dipole_e_Å": -0.46}, {"state": "the path's end", "is": "a minimum", "energy_eV": -0.44, "lengths_Å": {"Ge112–O116": 1.76, "H117–O105": 0.99, "H102–Cl114": 1.32, "O116–H117": 1.68, "O105–H102": 1.72, "Ge112–Cl114": 4.59}, "stiff_vibrations_per_cm": [2350, 3284, 3475], "bonded_neighbours_Å": {"H102": "Cl114 1.32", "O105": "H117 0.99, Si81 1.62", "Ge112": "O98 1.75, O116 1.76, Cl115 2.10, Cl113 2.11", "Cl114": "H102 1.32", "O116": "H118 0.98, Ge112 1.76", "H117": "O105 0.99"}, "bader_charges_e": {"H102": 0.41, "O105": -1.52, "Ge112": 2.23, "Cl114": -0.44, "O116": -1.28, "H117": 0.73}, "gap_eV": {"r²SCAN+rVV10": 5.51, "HSE06-D3(BJ)": 6.6}, "dipole_e_Å": -0.26}, {"state": "the surface after the step", "is": "a minimum", "lengths_Å": {"Ge112–O116": 1.75, "H117–O105": 0.97, "O116–H117": 1.75}, "stiff_vibrations_per_cm": [3474, 3519], "bonded_neighbours_Å": {"O105": "H117 0.97, Si81 1.60", "Ge112": "O116 1.75, O98 1.75, Cl115 2.11, Cl113 2.11", "O116": "H118 0.98, Ge112 1.75", "H117": "O105 0.97"}, "bader_charges_e": {"O105": -1.53, "Ge112": 2.23, "O116": -1.27, "H117": 0.72}, "gap_eV": {"r²SCAN+rVV10": 5.52, "HSE06-D3(BJ)": 6.83}, "band_edges_from_the_vacuum_eV": {"r²SCAN+rVV10": {"highest_filled": -8.16, "lowest_empty": -2.63}, "HSE06-D3(BJ)": {"highest_filled": -9.08, "lowest_empty": -2.25}}, "dipole_e_Å": -0.16}, {"state": "the leaving gas", "is": "a molecule of HCl", "lengths_Å": {"H102–Cl114": 1.28}, "stiff_vibrations_per_cm": [2972], "bonded_neighbours_Å": {"H102": "Cl114 1.28", "Cl114": "H102 1.28"}, "bader_charges_e": {"H102": 0.29, "Cl114": -0.29}, "homo_lumo_gap_eV": {"r²SCAN+rVV10": 7.8, "HSE06-D3(BJ)": 8.31}}]}, "structures": {"about": "Positions in Å of the reacting groups and the atoms that hold them, with the vacuum along +z. The slab is periodic in its plane, so two bonded atoms may be printed a cell apart. The minima and saddles are r²SCAN+rVV10's.", "the path's start": "Si81 5.12 12.30 12.76; O98 1.40 11.31 13.74; H102 5.74 11.78 14.84; O105 4.97 11.68 14.28; Ge112 1.14 10.89 15.43; Cl113 0.59 8.89 15.93; Cl114 2.15 12.30 16.69; Cl115 -0.88 11.77 15.61; O116 3.14 10.01 15.33; H117 3.79 10.64 14.95; H118 3.25 9.19 14.84", "the saddle": "Si81 5.15 12.36 12.75; O98 1.23 11.06 13.96; H102 4.31 12.49 14.88; O105 4.95 11.84 14.32; Ge112 1.86 10.38 15.44; Cl113 1.28 8.29 15.41; Cl114 2.90 12.99 15.76; Cl115 0.94 10.97 17.25; O116 3.65 10.06 15.26; H117 4.41 10.92 14.66; H118 3.83 9.16 14.93", "the path's end": "Si81 5.14 12.33 12.83; O98 1.28 11.09 13.89; H102 4.38 13.19 15.26; O105 5.01 11.85 14.37; Ge112 1.75 10.23 15.34; Cl113 0.60 8.47 15.59; Cl114 3.86 14.28 15.80; Cl115 1.50 11.56 16.94; O116 3.47 9.86 15.26; H117 4.45 11.08 14.65; H118 3.74 9.06 14.77"}, "run_times": ["search for the lowest product with the learned potential PET-MAD and D3(BJ), 2 runs (117 to 118 atoms): 473 to 513 s each on 16 vCPUs (AMD EPYC, Intel Xeon).", "first guesses at the step's saddles with the learned potential PET-MAD and D3(BJ), 2 runs (117 to 118 atoms): 442 to 588 s each on 16 vCPUs (AMD EPYC).", "relaxations with a learned potential, and not DFT, 3 runs (115 to 118 atoms): 26 to 43 s each on one shared H100.", "checks of the proposed structures with the learned potential PET-MAD and D3(BJ), 3 runs (117 to 118 atoms): 31 to 214 s each on 8 vCPUs (AMD EPYC, Intel Xeon).", "search for the step's paths with the learned potential PET-MAD and D3(BJ) (118 atoms): 5,790 s on 16 vCPUs (AMD EPYC).", "searches for saddles and their ends with a learned potential, and not DFT, 3 runs (118 atoms): 50 to 210 s each on one shared H100.", "single points of a molecule or a capped cluster in HSE06-D3(BJ), ωB97M-V, r²SCAN+rVV10, in a triple-zeta basis, in PySCF, 7 runs (2 to 15 atoms): 9 to 154 s each on 8 vCPUs (AMD EPYC, Intel Xeon).", "CCSD(T) of a molecule or a capped cluster in a triple-zeta basis, with MP2 in a quadruple-zeta one, in PySCF, 5 runs (12 to 15 atoms): 345 to 938 s each on 16 vCPUs (AMD EPYC).", "CCSD(T) of a molecule or a capped cluster in a triple-zeta basis, with MP2 in a quadruple-zeta one, in PySCF, 2 runs (2 to 3 atoms): 8 to 9 s each on 8 vCPUs (AMD EPYC, Intel Xeon)."]}